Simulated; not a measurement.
{"formula": "BiSb7Te12", "space_group": "C2/m", "property": "point defect", "of": {"defect": "Bi vacancy"}, "method": {"name": "r²SCAN+rVV10 supercell at one k-point, searched from several starting structures in PBEsol, corrected for its size, and set against HSE06's band edges", "program": "VASP 6.6.1, with our DFT code for the band edges and the permittivity, and pydefect 0.10.1 for the correction", "known_error": "This sort of defect wasn't checked systematically, but donors' levels deeper than 0.1 eV were 0.4 eV from measured ones on average, and anion vacancies' 0.6 eV; formation energies were 0.5 eV off for Schottky and Frenkel pairs, nearly all in halides, and a like calculation of neutral oxygen vacancies was 0.8 eV off."}, "notes": ["At a charge of −1 or above, the vacancy's holes can bond the anions around it in many ways. So further starting structures brought those anions together, or moved one towards the empty site. The most promising new structures, if any, were also relaxed in r²SCAN+rVV10, and count where it finds them clearly lower. A still lower one isn't ruled out.", "Only the nearest neighbours are listed, so longer bonds may be left out.", "The remaining notes are on the crystal's structure and ground state.", "The ground state's band edges weren't searched for again with spin–orbit coupling, so its gap with that may be too wide. The ground state's two gaps alone don't show whether spin–orbit coupling has inverted the bands.", "Without spin–orbit coupling, the gap in r²SCAN+rVV10 of a compound of Pb, Bi or Po can be far wider than the real one, as it is in PbTe and Bi₂Te₃.", "With spin–orbit coupling a gap in r²SCAN+rVV10 is usually too narrow, unless the bands are inverted, so it needn't be nearer the real one than the gap without."], "caution": "Some of these results are doubtful; see the notes after them.", "structure": {"cell": {"a": 14.898, "b": 17.192, "c": 11.474, "beta": 115.62}, "sites": [["Bi", "4i", 0.1035, 0, 0.8066], ["Sb", "4i", 0.3949, 0, 0.1879], ["Sb", "8j", 0.1004, 0.2498, 0.8055], ["Sb", "8j", 0.146, 0.375, 0.1919], ["Sb", "8j", 0.1477, 0.1257, 0.1908], ["Te", "2a", 0, 0, 0], ["Te", "2b", 0, 0.5, 0], ["Te", "4g", 0, 0.2499, 0], ["Te", "4i", 0.2198, 0, 0.6411], ["Te", "4i", 0.2852, 0, 0.3531], ["Te", "8j", 0.0341, 0.3754, 0.3547], ["Te", "8j", 0.0393, 0.1284, 0.3591], ["Te", "8j", 0.215, 0.2503, 0.6455], ["Te", "8j", 0.2491, 0.3741, -0.0004]], "relaxed_in": "r²SCAN+rVV10", "starting_structure": "an ordered model of a disordered alloy, made by putting other elements into a structure from the Materials Project or the Crystallography Open Database and relaxing it with the learned potential PET-OMat"}, "values": {"host_band_gap_eV": 0.48, "stable_charges": [0, -1, -2, -3], "transition_levels": [{"charges": "0/-1", "above_valence_band_eV": 0.0, "below_conduction_band_eV": 0.48, "kind": "shallow acceptor"}, {"charges": "-1/-2", "above_valence_band_eV": 0.0, "below_conduction_band_eV": 0.48, "kind": "shallow acceptor"}, {"charges": "-2/-3", "above_valence_band_eV": 0.01, "below_conduction_band_eV": 0.47, "kind": "shallow acceptor"}], "formation_energy_with_fermi_level_at_valence_band_top_eV": {"+1": 1.05, "0": 0.55, "-1": 0.55, "-2": 0.55, "-3": 0.56}, "formation_energy_with_fermi_level_in_mid_gap_eV": -0.16, "growth_for_these_energies": {"favours_the_defect": "most", "chemical_potentials_from_elements_at_0_K_eV": {"Bi": -0.77}, "in_equilibrium_with": ["elemental Te", "solid Sb₂Te₃ from the Materials Project"]}}, "ground_state": {"method": "r²SCAN+rVV10", "program": "our DFT code", "energy_above_hull_meV_per_atom": 0, "magnetic_order": "none"}, "notes_on_the_results": {"notes": ["Charges from +1 to −3 were calculated, in a supercell of 80 atoms whose images lie 13.7 Å apart. There, at one mean-value k-point, away from Γ, VASP relaxed 31 defect structures with PBEsol, and then, with r²SCAN+rVV10, the best at each charge that the defect held. A relaxation stops, often at its first step in the second functional, once it is predicted to gain under 4 meV more in the first or 8 meV in the second, and that gain is counted. One that runs out of steps may have up to 50 meV left. The size correction (after Kumagai and Oba) uses a static permittivity of 24 to over 200 by axis, from our DFT code's perturbation theory with r²SCAN. That functional gives this crystal a direct gap of only 0.34 eV, so the permittivity is a rough one, from a coarse k-mesh that avoids the points of high symmetry.", "Aligned by the mean electrostatic potential, HSE06's valence-band top lies 0.12 eV below r²SCAN+rVV10's, and its conduction-band bottom 0.05 eV above r²SCAN+rVV10's, whose gap is 0.31 eV with the supercell's settings. These values leave out spin–orbit coupling, which narrows the ground state's gap by 0.14 eV. Unless it is said below, a deep level stays put while those edges move, so its depth changes by that edge's shift.", "The level (0/−1) is shallow: no deeper state of its hole was found by a search that began in PBEsol, and a hydrogen-like model with a calculated band mass of 0.14 free-electron masses binds it by under 0.01 eV. The level (−1/−2) is shallow: no deeper state of its hole was found by a search that began in PBEsol, and a hydrogen-like model with a calculated band mass of 0.14 free-electron masses binds it by under 0.01 eV. The level (−2/−3) is shallow: no deeper state of its hole was found by a search that began in PBEsol, and a hydrogen-like model with a calculated band mass of 0.14 free-electron masses binds it by under 0.01 eV. No positive state was found to be stable in the gap (though the crossing (+1/−3) lies only 0.12 eV inside the valence band).", "At a charge of −3, its 6 nearest Te (at first 3.07 to 3.20 Å away) move about 0.1 Å inwards.", "At a charge of +1 it or the atoms near it can rearrange, but the best such structure that was found misses being stable by 0.50 eV where it comes nearest: one Te atom nearby moves 2.7 Å, into the empty site, and then has 4 Te at 2.92 to 3.26 Å.", "With the Fermi level less than 0.30 eV below the conduction-band bottom its energy is below zero, so it would form until it had pushed the Fermi level back."]}, "run_times": {"this_property": ["Our DFT code, r²SCAN single point (40 atoms, 8 k-points): 31 s on 4 vCPUs (Intel Xeon).", "Our DFT code, r²SCAN single point (40 atoms, 36 k-points): 30 s on 16 vCPUs (AMD EPYC).", "Our DFT code, r²SCAN single point with band energies, 4 runs (40 atoms, 3×3×3 k-mesh): from 37 s (bands at 30 k-points) to 77 s (bands at 59 k-points) on 16 vCPUs (AMD EPYC), summing to 3.2 min.", "Our DFT code, r²SCAN single point with band energies (40 atoms, 18 k-points, bands at 4 k-points): 75 s on 4 vCPUs (Intel Xeon 6975P-C).", "Our DFT code, HSE06 single point with band energies (40 atoms, 4 k-points, bands at 5 k-points): 10 min on 32 vCPUs (AMD EPYC).", "Our DFT code, r²SCAN DFPT permittivity and Born charges with their ground state (40 atoms, 9 k-points): 3.4 min on one H100 GPU.", "Our DFT code, r²SCAN DFPT Γ-point phonons with their ground state (40 atoms, 9 k-points): 11 s on one H100 GPU.", "pydefect, finite-size charge corrections, 34 runs: 2 to 4 s each on 4 vCPUs (AMD EPYC), summing to 93 s.", "Its runs, timed or not, include those on the perfect crystal, and any on an element, but not those behind its hull of competing phases."]}}